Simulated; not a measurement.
{"formula": "Y3Au4Sn4", "space_group": "Immm", "property": "relaxed structure and formation energy", "method": {"name": "r²SCAN", "program": "dft", "known_error": "On alloys and other crystals with few anions or none in our tests, it missed measured formation enthalpies by 0.05 eV per atom and volumes by 1.5% on average. Its competing phases and elements may have used any of our builds. Put on one zero, their energies agreed within 0.13 meV per atom in nine of ten, but about one magnetic run in fifty ended in another state."}, "notes": ["A learned potential took the relaxation's first steps, and DFT finished it. No distortion of lower symmetry was looked for, except any that an order of spins or orbitals brings, so the crystal may be unstable against one.", "The values with spin–orbit coupling rest on a further run, with no atom moved. All the others leave it out.", "The hull is built from a list of measured and predicted phases of these elements, in the same method. Most of those were relaxed by a learned potential and then loosely by DFT, which in a few left the potential's cell as it was.", "In our tests the cohesive energies of 22 transition metals missed by 0.4 eV per atom on average, and a compound carries its elements' errors in proportion.", "The states at the Fermi level are averaged over about 0.1 eV.", "A label such as Y1 counts that element's sites, in the structure's order.", "The formation energy is relative to hcp Y (ferromagnetic in r²SCAN, unlike the real metal; the moments lower that metal by about 40 meV per Y atom), fcc Au and grey Sn.", "Our list of phases has no other structure of this formula, so none was compared.", "r²SCAN puts grey tin, the reference for Sn, about 0.1 eV per atom too far below white tin, the metal (against the real difference in Mehl et al., arXiv:2010.07168). So a metal's formation energy can be about 0.1 eV too high for each Sn atom, as our fit to measured intermetallics also finds, with a wide scatter. That changes its energy above the hull only where elemental Sn is a competing phase."], "values": {"formation_energy_eV_per_atom": -0.705, "energy_above_hull_meV_per_atom": 107, "cohesive_energy_eV_per_atom": 4.26, "band_gap_eV": 0.0, "states_at_fermi_level_per_eV_per_atom": 0.19, "unenhanced_sommerfeld_coefficient_mJ_per_K2_per_mol_of_atoms": 0.45, "density_g_per_cm3": 10.01, "volume_Å3_per_atom": 23.06, "magnetic_order": "none", "formation_energy_with_spin_orbit_eV_per_atom": -0.714, "band_gap_with_spin_orbit_eV": 0.0, "states_at_fermi_level_with_spin_orbit_per_eV_per_atom": 0.19, "dimensions_of_bonding": 3, "is_polar": false, "nearest_neighbours_Å": {"Au–Sn": 2.7, "Y–Sn": 3.16, "Y–Au": 3.18}, "neighbours": {"Y1": "6 Sn (4 at 3.16 and 2 at 3.30 Å)", "Y2": "6 Au (4 at 3.18 and 2 at 3.43 Å) and 6 Sn (2 at 3.31 and 4 at 3.35 Å) [2 more Sn at 3.83 Å]", "Au": "4 Sn (1 at 2.70 and 3 at 2.80 Å), 1 Au at 2.94 Å and 3 Y (2 at 3.18 and 1 at 3.43 Å)", "Sn1": "2 Au at 2.70 Å, 1 Sn at 2.84 Å and 6 Y (2 at 3.16 and 4 at 3.35 Å)", "Sn2": "6 Au at 2.80 Å and 3 Y (1 at 3.30 and 2 at 3.31 Å) [2 more Y at 3.83 Å]"}, "lowest_mixture_of_other_formulas": [{"formula": "YAuSn", "space_group": "F-43m", "share_of_atoms": 0.818, "formation_energy_eV_per_atom": -0.963, "structure_is_by_analogy": true}, {"formula": "AuSn", "space_group": "P6_3/mmc", "share_of_atoms": 0.182, "formation_energy_eV_per_atom": -0.13, "structure_is_from": "the Materials Project"}], "energy_above_that_mixture_meV_per_atom": 107}, "structure": {"cell": {"a": 4.552, "b": 7.219, "c": 15.438}, "sites": [["Y", "2a", 0, 0, 0], ["Y", "4j", 0.5, 0, 0.3697], ["Au", "8l", 0, 0.2967, 0.3312], ["Sn", "4h", 0, 0.197, 0.5], ["Sn", "4i", 0, 0, 0.214]], "relaxed_in": "r²SCAN", "before_relaxation": {"source": "a guess, made by putting other elements into another crystal's structure, and relaxing or resizing it with learned potentials", "space_group": "Immm", "cell": {"a": 4.562, "b": 7.232, "c": 15.365}, "sites": [["Y", "2a", 0, 0, 0], ["Y", "4j", 0.5, 0, 0.3713], ["Au", "8l", 0, 0.2969, 0.3315], ["Sn", "4h", 0, 0.1958, 0.5], ["Sn", "4i", 0, 0, 0.2139]]}}, "notes_on_the_results": {"notes": ["The YAuSn in the mixture lies 51 meV per atom below a measured form, which is in space group P6_3mc (COD 1510305).", "The relaxed crystal is itself among the listed phases, one built by analogy with a form of Y₃Cu₄Sn₄.", "No lower state came from starting with parallel spins."]}, "run_times": {"relaxation_and_ground_state": ["The learned potential PET-MAD, first guess at the structure, which DFT may not use (11 atoms): 15 s on 4 vCPUs (Intel Xeon).", "r²SCAN single point, 4 runs (11 atoms): from 16 s (135 k-points, light settings) to 38 s (135 k-points, spin-polarised, light settings) on 4 vCPUs (Intel Xeon), summing to 1.9 min.", "r²SCAN single point (11 atoms, 432 k-points): 7 s on 16 vCPUs (AMD EPYC).", "r²SCAN relaxation (11 atoms, 160 k-points, 5 steps): 6 s on 16 vCPUs (AMD EPYC).", "r²SCAN single point with band energies (11 atoms, 200 k-points, bands at 175 k-points): 22 s on 16 vCPUs (Intel Xeon).", "r²SCAN single point with density of states (11 atoms, 80 k-points, 640-point k-mesh for the density of states): 24 s on 16 vCPUs (Intel Xeon).", "r²SCAN+SOC single point with density of states (11 atoms, 80 k-points, 640-point k-mesh for the density of states): 37 s on 16 vCPUs (Intel Xeon).", "Together these used 34 vCPU-minutes."]}}